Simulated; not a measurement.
{"formula": "MgMnTe2", "space_group": "R3m", "property": "relaxed structure and formation energy", "method": {"name": "r²SCAN+rVV10", "program": "dft"}, "notes": ["A learned potential took the relaxation's first steps, and DFT finished it. No distortion of lower symmetry was looked for, except any that an order of spins or orbitals brings, so the crystal may be unstable against one.", "The values with spin–orbit coupling rest on a further run, with no atom moved and the spins started along c. All the others leave it out.", "The hull is built from a list of measured and predicted phases of these elements, in the same method. Most of those were relaxed by a learned potential and then loosely by DFT, which in a few left the potential's cell as it was.", "In our tests the cohesive energies of 22 transition metals missed by 0.4 eV per atom on average, and a compound carries its elements' errors in proportion.", "A label such as Te1 counts that element's sites, in the structure's order.", "The formation energy is relative to hcp Mg, antiferromagnetic δ-Mn (lower in r²SCAN+rVV10 than its usual form) and trigonal Te.", "A non-collinear magnetic order, of which none was calculated, may be lower.", "Its gap is called direct or indirect in the zone of the magnetic cell, which is twice as large as the crystal's primitive cell and folds its bands.", "Without a U, the gap in r²SCAN+rVV10 of a compound with moments on an open d shell can be several times too narrow.", "With spin–orbit coupling a gap in r²SCAN+rVV10 is usually too narrow, so it needn't be nearer the real one than the gap without.", "r²SCAN+rVV10 can choose the wrong magnetic order, or give one to a crystal that really has none."], "caution": "Some of these results are doubtful; see the notes after them.", "values": {"formation_energy_eV_per_atom": -0.775, "energy_above_hull_meV_per_atom": 23, "cohesive_energy_eV_per_atom": 3.35, "band_gap_eV": 2.17, "gap_is_direct": false, "least_direct_gap_eV": 2.32, "density_g_per_cm3": 4.31, "volume_Å3_per_atom": 32.2, "magnetic_order": "antiferromagnetic", "kind_of_order_is_decided_in_this_method": true, "net_moment_μB_per_formula_unit": 0.0, "formation_energy_with_spin_orbit_eV_per_atom": -0.766, "band_gap_with_spin_orbit_eV": 2.04, "dimensions_of_bonding": 3, "is_polar": true, "nearest_neighbours_Å": {"Mn–Te": 2.72, "Mg–Te": 2.77}, "neighbours": {"Mg": "4 Te (3 at 2.77 and 1 at 2.79 Å) [MgTe₄ tetrahedron]", "Mn": "4 Te (1 at 2.72 and 3 at 2.74 Å) [MnTe₄ tetrahedron]", "Te1": "3 Mn at 2.74 Å and 1 Mg at 2.79 Å", "Te2": "1 Mn at 2.72 Å and 3 Mg at 2.77 Å"}, "lowest_mixture_of_other_formulas": [{"formula": "MgTe", "space_group": "P6_3mc", "share_of_atoms": 0.5, "formation_energy_eV_per_atom": -1.029, "structure_is_from": "the Materials Project"}, {"formula": "MnTe", "space_group": "P4/nmm", "share_of_atoms": 0.5, "formation_energy_eV_per_atom": -0.568, "structure_is_from": "our own calculations"}], "energy_above_that_mixture_meV_per_atom": 23}, "structure": {"cell": {"a": 4.499, "c": 22.043}, "sites": [["Mg", "3a", 0, 0, 0], ["Mn", "3a", 0, 0, 0.4995], ["Te", "3a", 0, 0, 0.1267], ["Te", "3a", 0, 0, 0.6231]], "relaxed_in": "r²SCAN+rVV10", "before_relaxation": {"source": "a calculated one from the Alexandria database", "space_group": "R3m", "cell": {"a": 4.562, "c": 22.148}, "sites": [["Mg", "3a", 0, 0, 0], ["Mn", "3a", 0, 0, 0.4994], ["Te", "3a", 0, 0, 0.1275], ["Te", "3a", 0, 0, 0.6229]]}}, "notes_on_the_results": {"notes": ["Through its 4 Te, Mg shares corners with 6 Mg (Mg–Te–Mg 109°) and 6 Mn. Through its 4 Te, Mn shares corners with 6 Mg and 6 Mn (Mn–Te–Mn 110°).", "The MnTe in the mixture lies 12 meV per atom below its usual form, which is in space group P6_3/mmc (COD 1537607).", "Another structure of this formula, one from the Materials Project in space group P-4m2, lies 3 meV per atom below the crystal, which counts as a tie, and has nearly the same volume.", "In its magnetic order, a distortion strains the crystal by up to 0.4%, which is averaged out in the structure that is given."], "on_the_method": {"known_error": "On compounds with a large volume per atom in our tests, it missed measured formation enthalpies by 0.06 eV per atom and volumes by 1.7% on average. Its competing phases and elements may have used any of our builds. Put on one zero, their energies agreed within 0.13 meV per atom in nine of ten, but about one magnetic run in fifty ended in another state."}}, "run_times": {"relaxation_and_ground_state": ["The learned potential PET-OMat, first guess at the structure, which DFT may not use (4 atoms): 15 s on 4 vCPUs (Intel Xeon).", "r²SCAN+rVV10 single point, 9 runs (spin-polarised): from 5 s (4 atoms, 50 k-points, light settings) to 11 s (4 atoms, 256 k-points) on 4 vCPUs (AMD EPYC), summing to 72 s.", "r²SCAN+rVV10 single point (8 atoms, 160 k-points, spin-polarised): 12 s on 16 vCPUs (AMD EPYC).", "r²SCAN+rVV10 relaxation (4 atoms, 108 k-points, spin-polarised, 5 steps): 14 s on 4 vCPUs (AMD EPYC).", "r²SCAN+rVV10 relaxation (8 atoms, 36 k-points, spin-polarised, 4 steps): 9 s on 16 vCPUs (AMD EPYC).", "r²SCAN+rVV10 single point with band energies, 2 runs (8 atoms, 160 k-points, spin-polarised): 21 s (bands at 54 k-points) and 23 s (bands at 101 k-points) on 16 vCPUs (AMD EPYC).", "r²SCAN+rVV10 single point with band energies (8 atoms, 24 k-points, bands at 12 k-points, spin-polarised): 14 s on 4 vCPUs (AMD EPYC).", "r²SCAN+rVV10+SOC single point with band energies, 2 runs (8 atoms, 24 k-points): 12 s (with a search for the band edges over many further k-points) and 13 s (bands at 12 k-points) on 16 vCPUs (AMD EPYC).", "Together these used 32 vCPU-minutes."]}}